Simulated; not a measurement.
{"material": "amorphous Si₈₃La₁₀Al₇ oxynitride with 62% N", "nominal_atomic_percent": {"Al": 2.84, "La": 4.06, "N": 36.82, "O": 22.56, "Si": 33.71}, "how_its_cells_were_made": "The learned potential PET-MAD-S 1.6 cooled 6 melts of about 100 atoms (starting temperature 3700 to 4100 K) at 80 to 90 K/ps, with its pressure corrected to DFT's, to 45% of their starting temperature, and then to 300 K in a few ps. VASP, in r²SCAN+rVV10 without spin, then relaxed each glass's atoms and volume at 0 K. Springs kept the hot anions from pairing. So fast a quench leaves more disorder than a real glass has, and the composition may really crystallise or unmix.", "cell": "Number 2 of 6. One cell's values scatter about the glass's.", "atoms_in_the_cell": {"Al": 3, "La": 4, "N": 37, "O": 23, "Si": 34}, "structure": {"method": "A learned potential's quench, last relaxed in r²SCAN+rVV10 by our DFT code.", "cubic_cell_side_angstrom": 10.84, "positions_angstrom": {"Al": [[5.63, 7.06, 9.85], [8.23, 3.6, 3.75], [0.61, 2.8, 4.57]], "La": [[2.73, 9.3, 8.88], [8.15, 7.26, 4.17], [5.42, 5.54, 1.98], [1.43, 3.74, 0.86]], "N": [[7.29, 3.69, 8.92], [5.5, 4.41, 6.68], [3.56, 9.73, 0.28], [6.88, 4.93, 3.97], [9.15, 7.6, 0.25], [9.22, 0.32, 7.07], [2.84, 5.08, 7.63], [5.52, 0.98, 1.01], [3.1, 2.92, 6.38], [6.44, 3.68, 1.01], [8.14, 10.81, 4.69], [3.17, 1.07, 9.81], [9.67, 5.72, 5.05], [6.3, 8.13, 8.54], [2.11, 3.16, 3.52], [6.38, 7.37, 0.69], [8.55, 8.28, 6.48], [5.73, 0.33, 9.28], [1.35, 3.01, 8.95], [1.07, 8.0, 10.06], [6.41, 6.87, 5.84], [9.84, 8.94, 8.63], [4.01, 0.43, 7.19], [5.66, 1.29, 5.51], [0.37, 5.74, 0.73], [8.8, 4.75, 10.58], [6.74, 10.14, 7.11], [10.1, 3.55, 3.43], [3.34, 0.86, 4.35], [10.13, 9.17, 4.05], [0.16, 0.96, 5.0], [7.41, 9.85, 10.44], [5.12, 5.32, 9.37], [7.25, 2.09, 3.1], [3.94, 5.2, 4.75], [0.68, 3.9, 6.16], [0.36, 9.36, 6.63]], "O": [[9.33, 5.9, 2.43], [7.86, 1.78, 10.7], [2.98, 1.35, 1.64], [1.34, 9.98, 1.83], [2.47, 7.5, 1.43], [1.18, 5.61, 3.64], [4.8, 2.8, 8.63], [3.18, 5.0, 2.07], [0.73, 1.33, 0.24], [9.86, 0.41, 2.24], [0.83, 0.29, 8.65], [2.52, 5.57, 10.34], [10.83, 6.6, 7.23], [8.03, 9.21, 2.24], [4.7, 2.79, 2.88], [1.99, 9.49, 4.71], [9.6, 4.44, 7.74], [7.95, 6.26, 8.2], [4.67, 9.55, 5.28], [10.24, 10.01, 0.04], [3.73, 9.31, 2.86], [8.35, 2.38, 5.36], [3.82, 7.38, 9.23]], "Si": [[7.16, 7.36, 7.25], [9.44, 1.13, 5.59], [3.44, 9.99, 4.28], [3.51, 5.76, 9.05], [8.18, 9.96, 6.32], [10.39, 5.15, 6.48], [10.49, 10.33, 7.86], [4.45, 1.25, 8.67], [7.57, 3.44, 10.63], [9.1, 10.12, 3.16], [6.01, 2.36, 1.97], [5.37, 10.61, 6.31], [10.32, 8.53, 10.21], [3.89, 0.52, 0.51], [7.07, 1.42, 4.6], [6.61, 9.73, 8.86], [1.49, 1.5, 9.56], [3.91, 1.58, 5.82], [2.74, 9.09, 1.56], [0.46, 9.95, 4.99], [0.17, 0.02, 1.14], [7.67, 8.48, 0.67], [5.75, 4.09, 8.37], [3.28, 2.01, 3.11], [6.74, 0.58, 10.69], [3.82, 4.49, 6.32], [10.41, 5.21, 3.61], [8.5, 4.87, 8.82], [9.57, 5.98, 0.75], [2.65, 4.83, 3.6], [10.17, 8.06, 7.17], [5.9, 5.36, 5.28], [1.8, 3.62, 7.45], [1.59, 6.77, 0.23]]}}, "density": {"method": "The volume that VASP's r²SCAN+rVV10 gave after the learned potential's quench.", "known_error": "It was 4% from the measured density (root mean square) in 45 oxide glasses and dense films.", "g_per_cm3": 3.23}, "thermal_conductivity": {"method": "Calculated by the harmonic theory of Allen and Feldman, in r²SCAN+rVV10 without spin, by our plane-wave PAW DFT code. That relaxed the cell's atoms again at its volume, to 0.003 eV/Å, and found its force constants by perturbation theory, at 500 eV and Γ. They were interpolated to 4×4×4 wavevectors, with the long-ranged forces of the Born charges. A mode's diffusivity sums its couplings to the others by the heat flux, and we gave that sum's delta function a Gaussian's standard deviation of 1.6 meV, which is four spacings of the lower half of the modes. The modes have Bose–Einstein statistics, and the structure is frozen at every temperature. Anharmonicity, the long free paths of sound waves, any electrons' heat and a film's interfaces are left out.", "known_error": "It usually reads low, and it failed its check on films. For about 55 bulk oxide glasses at room temperature, it gave a median 0.8 of the measured value, and 0.65 to 1.1 for eight in ten. About a quarter of those were measured as diffusivities, which we multiplied by our own heat capacities. For 19 oxide and nitride films the median was 0.8 too, but that range was 0.5 to 1.6, and it predicted the changes between one laboratory's films no better than assuming none. In–Zn and In–Ga–Zn oxides read 0.45 to 0.75, and no oxide of Hf or Zr could be checked. Other temperatures are nearly unchecked, and the cold values can be much lower still, as Si₃N₄'s was at 100 K.", "at_300_k_w_per_m_k": 0.956, "along_x_y_and_z_at_300_k_w_per_m_k": [0.976, 0.854, 1.04], "by_temperature_w_per_m_k": {"100 K": 0.375, "150 K": 0.586, "200 K": 0.745, "250 K": 0.865, "300 K": 0.956, "400 K": 1.08, "500 K": 1.16, "600 K": 1.21}}, "dielectric_response": {"method": "Perturbation theory in r²SCAN+rVV10 by our DFT code, on a shifted 2×2×2 mesh, with the ions' part from the harmonic modes at Γ. One soft mode can dominate that part in a cell.", "known_error": "These weren't themselves checked against measurements. In 356 oxide cells both constants were a median 2% above those of a method in VASP, whose static constant erred by about 25% against measured oxides. That one was 1.6 to 1.8 times too high for five of nine films with much La or Zr, and only 0.4 to 0.6 of the four highest measured constants, those of Nb₂O₅, SrTa₂O₆, LaLuO₃ and a bismuth borate.", "electronic_dielectric_constant": 3.52, "static_dielectric_constant": 8.11, "mean_born_charges_e": {"Al": 2.7, "La": 3.86, "N": -2.34, "O": -1.99, "Si": 3.2}}, "run_times": ["r²SCAN+rVV10 relaxation, perturbation theory with a field and Allen–Feldman sums in our DFT code (101 atoms): 419 s on 16 vCPUs (AMD EPYC)."]}